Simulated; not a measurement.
{"formula": "Mg2RhSi3", "space_group": "P6_3/mmc", "property": "plasma frequency and Fermi velocity", "method": {"name": "r²SCAN", "program": "The DFT code and BoltzTraP2 26.3.1", "known_error": "In our tests on 28 metals, its plasma frequencies missed the measured ones by 13% in the median and were mostly too high, most of all in the magnets Fe and FeSn, at 1.7 and 2.6 times the measured."}, "notes": ["BoltzTraP2 interpolated the bands from 780 irreducible k-points. The sums over the Fermi surface are at 300 K, without spin–orbit coupling. The plasma frequency is Drude's, unscreened. All electrons are taken to have one mean free path λ, which isn't calculated. Correlations that make electrons heavier are left out."], "values": {"plasma_frequency_eV": 2.43, "rms_fermi_velocity_1e5_m_per_s": 3.93, "resistivity_times_mean_free_path_1e-16_ohm_m2": 36.5, "lowest_plasma_frequency_eV": 1.83, "highest_plasma_frequency_eV": 3.31, "resistivity_times_mean_free_path_along_best_axis_1e-16_ohm_m2": 20.0, "resistivity_times_mean_free_path_along_worst_axis_1e-16_ohm_m2": 61.9}, "structure": {"cell": {"a": 8.211, "c": 6.586}, "sites": [["Mg", "2b", 0, 0, 0.25], ["Mg", "6h", 0.474, 0.948, 0.25], ["Rh", "4f", "1/3", "2/3", 0.5326], ["Si", "12k", 0.1677, 0.3354, 0.5527]], "relaxed_in": "r²SCAN", "starting_structure": "a calculated one from the Open Quantum Materials Database"}, "ground_state": {"method": "r²SCAN", "program": "dft", "energy_above_hull_meV_per_atom": 124, "magnetic_order": "none"}, "notes_on_the_results": {"notes": ["The plasma frequency is 1.83 eV in the ab plane and 3.31 along c, with a root mean square of 2.43. On their own k-mesh, these sums have 0.23 states per eV and atom at the Fermi level.", "The resistivity times λ is 61.9 × 10⁻¹⁶ Ω m² in the ab plane and 20.0 along c, with a harmonic mean of 36.5."]}, "run_times": {"this_property": ["r²SCAN single point with band energies, 9 runs (24 atoms, 150 k-points): from 17 s (bands at 28 k-points) to 81 s (bands at 320 k-points) on 16 vCPUs, summing to 6.8 min.", "BoltzTraP2, band interpolation and Boltzmann transport, 5 runs (24 atoms): from 3 s (7 bands, 28 irreducible k-points) to 7 s (8 bands, 780 irreducible k-points) on 4 vCPUs (Intel Xeon), summing to 22 s.", "Together these used 1.8 vCPU-hours."]}}